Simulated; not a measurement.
{"formula": "CdSe", "space_group": "P6_3mc", "property": "relaxed structure and ground state", "method": {"name": "PBEsol", "program": "VASP 6.6.1", "in_general": "The crystal is relaxed with density functional theory in VASP, a plane-wave PAW code, using PBEsol, a GGA functional, with spin. DFT starts from a learned potential's guess (PET-MAD or PET-OMat) where that lies near the starting structure, and from the starting structure too where the guess goes far. A few collinear magnetic orders are tried wherever a moment survives, and the relaxation keeps the starting symmetry unless such an order lowers it. All this is at 0 K, for perfectly ordered crystals, without zero-point energy, spin–orbit coupling, a Hubbard U or long-range dispersion forces. VASP gives the energies, forces and stresses, and our own optimiser moves the atoms and the cell, with the stress corrected for the finite cutoff."}, "structure": {"cell": {"a": 4.302, "c": 7.019}, "sites": [["Cd", "2b", "1/3", "2/3", 0], ["Se", "2b", "1/3", "2/3", 0.3758]], "relaxed_in": "PBEsol", "starting_structure": "a measured one from the Crystallography Open Database", "before_relaxation": {"space_group": "P6_3mc", "cell": {"a": 4.299, "c": 7.01}, "sites": [["Cd", "2b", "1/3", "2/3", 0], ["Se", "2b", "1/3", "2/3", 0.3768]]}}, "values": {"volume_Å3_per_atom": 28.13, "density_g_per_cm3": 5.65, "formation_energy_eV_per_atom": -0.569, "band_gap_eV": 0.53, "least_direct_gap_eV": 0.53, "magnetic_order": "none"}, "measured": ["Measured at an unlisted temperature: a = 4.299 Å and c = 7.010 Å (Freeman et al., Acta Crystallographica A, 1977; COD 9016056). The relaxed volume is 0.3% larger. In the measured cell, the relaxed fractional coordinates put every atom within 0.01 Å of its measured place."], "notes_on_the_results": {"notes": ["Relaxed CdSe: space group P6_3mc, 4 atoms in the primitive cell, 28.13 Å³ per atom, 5.65 g/cm³", "Neighbours: Cd has 4 Se (3 at 2.63 and 1 at 2.64 Å) [CdSe₄ tetrahedron]. Se has 4 Cd (3 at 2.63 and 1 at 2.64 Å).", "Formation energy: −0.569 eV per atom, from hcp Cd (space group P6_3/mmc) and trigonal Se (space group P3_121).", "Magnetism: no moments survive from a start with parallel spins.", "Band gap (PBEsol): 0.53 eV, direct, at Γ."]}, "run_times": {"this_calculation": ["VASP, PBEsol single point, 3 runs (4 atoms): from 11 s (288 k-points) to 21 s (75 k-points, spin-polarised, light settings) on 16 vCPUs (AMD EPYC), summing to 45 s.", "The learned potential PET-OMat, finite-difference Hessian to precondition DFT's relaxation (4 atoms): 16 s on 4 vCPUs (AMD EPYC).", "VASP, PBEsol relaxation (4 atoms, 108 k-points, 3 steps): 34 s on 16 vCPUs (AMD EPYC).", "VASP, PBEsol single point with band energies (4 atoms, 245 k-points, bands at 115 k-points): 25 s on 16 vCPUs (AMD EPYC).", "Together these used 29 vCPU-minutes."]}}